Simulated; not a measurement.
{"material": "amorphous Si₆₉Al₃₁ oxide", "nominal_atomic_percent": {"Al": 10.9, "O": 64.85, "Si": 24.25}, "how_its_cells_were_made": "The learned potential PET-MAD-S 1.6 cooled 6 melts of about 99 atoms (starting temperature 3900 to 4500 K) at 87 to 98 K/ps, with its pressure corrected to DFT's, to 45% of their starting temperature, and then to 300 K in a few ps. VASP, in r²SCAN+rVV10 without spin, then relaxed each glass's atoms and volume at 0 K. Springs kept the hot anions from pairing. So fast a quench leaves more disorder than a real glass has, and the composition may really crystallise or unmix.", "cells": 6, "density": {"method": "The volume that VASP's r²SCAN+rVV10 gave after the learned potential's quench.", "known_error": "It was 4% from the measured density (root mean square) in 45 oxide glasses and dense films.", "caution": "Some of these results are doubtful; see the notes after them.", "g_per_cm3": 2.37, "notes_on_the_results": {"caution": ["In cell 4, 7.8% of the volume lies over 2.2 Å from any atom, where another cell of this glass has 2%. Such holes can put the density, the conductivity and the dielectric constants far under a dense film's."]}}, "thermal_conductivity": {"method": "Calculated by the harmonic theory of Allen and Feldman, in r²SCAN+rVV10 without spin, by our plane-wave PAW DFT code. That relaxed each cell's atoms again at its volume, to 0.003 eV/Å, and found its force constants by perturbation theory, at 500 eV and Γ. They were interpolated to 4×4×4 wavevectors, with the long-ranged forces of the Born charges. A mode's diffusivity sums its couplings to the others by the heat flux, and we gave that sum's delta function a Gaussian's standard deviation of 1.5 to 1.6 meV, which is four spacings of the lower half of the modes. The modes have Bose–Einstein statistics, and the structure is frozen at every temperature. Anharmonicity, the long free paths of sound waves, any electrons' heat and a film's interfaces are left out.", "known_error": "It usually reads low, and it failed its check on films. For about 55 bulk oxide glasses at room temperature, it gave a median 0.8 of the measured value, and 0.65 to 1.1 for eight in ten. About a quarter of those were measured as diffusivities, which we multiplied by our own heat capacities. For 19 oxide and nitride films the median was 0.8 too, but that range was 0.5 to 1.6, and it predicted the changes between one laboratory's films no better than assuming none. In–Zn and In–Ga–Zn oxides read 0.45 to 0.75, and no oxide of Hf or Zr could be checked. Other temperatures are nearly unchecked, and the cold values can be much lower still, as Si₃N₄'s was at 100 K.", "numerical_tests": "In tests on three to fourteen oxide cells each, other k-points, a higher cutoff or HSE06 moved the value at 300 K by under 2%. Twice the atoms moved Al₂O₃'s by 2%, and SiO₂'s by −1 ± 8%. VASP's force constants, with our own sum, agreed within 3% in two cells.", "at_300_k_w_per_m_k": 0.924, "its_standard_error_over_the_cells": 0.02, "by_cell_at_300_k_w_per_m_k": {"1": 0.946, "2": 0.879, "3": 1.0, "4": 0.908, "5": 0.905, "6": 0.904}, "thermal_diffusivity_at_300_k_mm2_per_s": 0.519, "by_temperature_w_per_m_k": {"100 K": 0.443, "150 K": 0.627, "200 K": 0.757, "250 K": 0.852, "300 K": 0.924, "400 K": 1.02, "500 K": 1.08, "600 K": 1.12}}, "minimum_thermal_conductivity": {"method": "Cahill and Pohl's formula, for comparison, with the speeds of sound from Voigt's averages of VASP's r²SCAN+rVV10 elastic constants. For those a learned potential proposed how the ions follow a strain.", "known_error": "For about 75 oxides and nitrides, the value at 300 K was a median 1.0 times the measured one, and 0.7 to 1.6 for eight in ten. Such cells' Young's moduli average about a fifth under the measured ones, so the speeds are probably a tenth low.", "longitudinal_and_transverse_speeds_km_per_s": [5.97, 3.56], "at_300_k_w_per_m_k": 1.1, "at_high_temperature_w_per_m_k": 1.2}, "thermodynamics": {"method": "Our harmonic sums over the same r²SCAN+rVV10 modes of our DFT code, at constant volume.", "known_error": "They weren't checked against measurements. They leave out anharmonicity, expansion, the glass transition and the configurational entropy.", "heat_capacity_j_per_g_k": {"100 K": 0.263, "150 K": 0.419, "200 K": 0.55, "250 K": 0.66, "300 K": 0.752, "400 K": 0.89, "500 K": 0.983, "600 K": 1.05}, "vibrational_entropy_at_300_k_j_per_k_and_mole_of_atoms": 14.2, "zero_point_energy_mev_per_atom": 101.0}, "vibrations": {"method": "Our sums over the same harmonic r²SCAN+rVV10 modes and Allen–Feldman diffusivities of our DFT code, with the cells pooled. A participation ratio is 1 where all atoms share a mode's energy equally.", "known_error": "They weren't checked against measurements. In four cells of various glasses, VASP's wavenumbers agreed within about 5 cm⁻¹ (root mean square). So small a cell describes the lowest band poorly, and overstates a localised mode's participation ratio.", "columns": ["per cent of the modes", "their mean diffusivity in mm²/s", "per cent of the conductivity at 300 K", "their mean participation ratio at Γ", "per cent of the infrared intensity at Γ, by the Born charges of every cell"], "by_wavenumber_per_cm": {"0 to 100": [5.5, 0.945, 16.3, 0.48, 0.2], "100 to 200": [11.8, 0.736, 26.5, 0.5, 0.7], "200 to 300": [12.7, 0.594, 21.3, 0.47, 2.3], "300 to 400": [13.5, 0.465, 16.0, 0.47, 5.5], "400 to 500": [11.0, 0.336, 8.2, 0.45, 9.4], "500 to 600": [6.6, 0.296, 3.6, 0.36, 4.4], "600 to 700": [6.1, 0.338, 3.1, 0.34, 5.7], "700 to 800": [7.7, 0.271, 2.5, 0.31, 7.9], "800 to 900": [6.0, 0.171, 1.0, 0.2, 10.2], "900 to 1000": [2.9, 0.065, 0.1, 0.08, 7.2], "1000 to 1100": [7.9, 0.166, 0.7, 0.17, 28.9], "1100 to 1200": [6.1, 0.272, 0.7, 0.19, 14.0], "1200 to 1300": [2.1, 0.214, 0.1, 0.08, 3.7]}}, "dielectric_response": {"method": "Perturbation theory in r²SCAN+rVV10 by our DFT code, on a shifted 2×2×2 mesh, with the ions' part from the harmonic modes at Γ. One soft mode can dominate that part in a cell, so these are medians over every cell.", "known_error": "These weren't themselves checked against measurements. In 356 oxide cells both constants were a median 2% above those of a method in VASP, whose static constant erred by about 25% against measured oxides. That one was 1.6 to 1.8 times too high for five of nine films with much La or Zr, and only 0.4 to 0.6 of the four highest measured constants, those of Nb₂O₅, SrTa₂O₆, LaLuO₃ and a bismuth borate.", "electronic_dielectric_constant": 2.26, "static_dielectric_constant": 4.77, "mean_born_charges_e": {"Al": 2.65, "O": -1.63, "Si": 3.17}}, "run_times": ["r²SCAN+rVV10 relaxation, perturbation theory with a field and Allen–Feldman sums in our DFT code, 6 runs (97 to 102 atoms): 353 to 482 s each on 16 vCPUs (AMD EPYC)."]}